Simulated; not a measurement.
{"formula": "C14H18N4Se2", "space_group": "P-1", "property": "electric field gradients and quadrupole couplings", "method": {"name": "r²SCAN+rVV10", "program": "dft", "known_error": "In our tests on 74 crystals, 83 quadrupole couplings of various elements lay typically 10% from the measured ones, and within 25% four times in five, though small ones can be far off."}, "notes": ["The gradients are for atoms at rest. Vzz is the tensor's principal value of largest size. A coupling is the size of eQVzz/h, for the isotope's tabulated quadrupole moment Q (Stone, IAEA, INDC(NDS)-0833, 2021). A site's number counts its element's sites in the structure's order.", "Our tests had no ²H, and no ¹⁴N in a molecule. Where water or a CH₃, NH₃ or NH₄ group turns, a measured coupling is an average, and can be far smaller.", "The remaining notes are on the crystal's structure and ground state.", "In a crystal of molecules, the gap in r²SCAN+rVV10 was typically 35 to 45% narrower than by G₀W₀ in our tests."], "caution": "Some of these results are doubtful; see the notes after them.", "structure": {"cell": {"a": 8.406, "b": 8.504, "c": 10.561, "alpha": 88.05, "beta": 72.48, "gamma": 86.99}, "sites": [["C", "2i", -0.0583, 0.2201, 0.0228], ["C", "2i", -0.0119, 0.4086, 0.8421], ["C", "2i", 0.1252, 0.6823, 0.061], ["C", "2i", 0.0847, 0.2121, 0.3902], ["C", "2i", 0.0534, 0.0219, 0.7028], ["C", "2i", 0.1107, 0.9558, 0.2969], ["C", "2i", 0.0774, 0.7806, 0.6159], ["C", "2i", 0.1861, 0.0748, 0.3459], ["C", "2i", 0.1102, 0.2209, 1.0082], ["C", "2i", 0.1547, 0.394, 0.8354], ["C", "2i", 0.3548, 0.5736, 0.1364], ["C", "2i", 0.399, 0.7903, 0.9637], ["C", "2i", 0.4056, 0.1756, 0.4211], ["C", "2i", 0.4531, 0.9258, 0.2943], ["H", "2i", 0.0518, 0.5134, 0.2266], ["H", "2i", 0.1368, 0.8515, 0.8992], ["H", "2i", 0.1311, 0.3106, 0.4283], ["H", "2i", 0.1111, 0.1146, 0.7396], ["H", "2i", 0.1777, 0.8463, 0.2613], ["H", "2i", 0.1611, 0.1485, 0.0749], ["H", "2i", 0.3238, 0.4518, 0.128], ["H", "2i", 0.3039, 0.6062, 0.2412], ["H", "2i", 0.351, 0.9114, 0.9884], ["H", "2i", 0.4101, 0.7724, 0.8592], ["H", "2i", 0.3315, 0.1765, 0.526], ["H", "2i", 0.3984, 0.2949, 0.3802], ["H", "2i", 0.4471, 0.9011, 0.1951], ["H", "2i", 0.4196, 0.82, 0.357], ["H", "2i", 0.4898, 0.5809, 0.108], ["H", "2i", 0.5224, 0.7757, 0.9773], ["H", "2i", 0.4185, 0.0488, 0.7142], ["H", "2i", 0.4641, 0.8539, 0.5871], ["N", "2i", 0.1511, 0.8928, 0.6589], ["N", "2i", 0.2908, 0.6772, 0.0496], ["N", "2i", 0.2201, 0.305, 0.915], ["N", "2i", 0.3462, 0.0623, 0.3482], ["Se", "2i", 0.2072, 0.5903, 0.5446], ["Se", "2i", 0.3266, 0.5077, 0.7073]], "relaxed_in": "r²SCAN+rVV10", "starting_structure": "a measured one from the Crystallography Open Database"}, "values": {"sites": {"C1": {"Vzz_1e21_V_per_m2": 1.78, "asymmetry": 0.45}, "C2": {"Vzz_1e21_V_per_m2": 1.22, "asymmetry": 0.49}, "C3": {"Vzz_1e21_V_per_m2": -2.81, "asymmetry": 0.9}, "C4": {"Vzz_1e21_V_per_m2": 1.51, "asymmetry": 0.34}, "C5": {"Vzz_1e21_V_per_m2": 2.96, "asymmetry": 0.64}, "C6": {"Vzz_1e21_V_per_m2": 1.64, "asymmetry": 0.46}, "C7": {"Vzz_1e21_V_per_m2": -2.2, "asymmetry": 0.49}, "C8": {"Vzz_1e21_V_per_m2": 2.71, "asymmetry": 1.0}, "C9": {"Vzz_1e21_V_per_m2": 2.85, "asymmetry": 0.7}, "C10": {"Vzz_1e21_V_per_m2": -2.19, "asymmetry": 0.58}, "C11": {"Vzz_1e21_V_per_m2": 2.98, "asymmetry": 0.25}, "C12": {"Vzz_1e21_V_per_m2": 3.05, "asymmetry": 0.15}, "C13": {"Vzz_1e21_V_per_m2": 3.09, "asymmetry": 0.29}, "C14": {"Vzz_1e21_V_per_m2": 3.09, "asymmetry": 0.1}, "H1": {"Vzz_1e21_V_per_m2": 2.91, "asymmetry": 0.11, "isotope": "2H", "quadrupole_coupling_size_MHz": 0.201, "highest_NQR_line_MHz": 0.156}, "H2": {"Vzz_1e21_V_per_m2": 2.92, "asymmetry": 0.1, "isotope": "2H", "quadrupole_coupling_size_MHz": 0.202, "highest_NQR_line_MHz": 0.157}, "H3": {"Vzz_1e21_V_per_m2": 2.89, "asymmetry": 0.1, "isotope": "2H", "quadrupole_coupling_size_MHz": 0.2, "highest_NQR_line_MHz": 0.155}, "H4": {"Vzz_1e21_V_per_m2": 2.79, "asymmetry": 0.07, "isotope": "2H", "quadrupole_coupling_size_MHz": 0.193, "highest_NQR_line_MHz": 0.148}, "H5": {"Vzz_1e21_V_per_m2": 2.96, "asymmetry": 0.09, "isotope": "2H", "quadrupole_coupling_size_MHz": 0.205, "highest_NQR_line_MHz": 0.158}, "H6": {"Vzz_1e21_V_per_m2": 2.8, "asymmetry": 0.07, "isotope": "2H", "quadrupole_coupling_size_MHz": 0.193, "highest_NQR_line_MHz": 0.149}, "H7": {"Vzz_1e21_V_per_m2": 2.7, "asymmetry": 0.05, "isotope": "2H", "quadrupole_coupling_size_MHz": 0.187, "highest_NQR_line_MHz": 0.142}, "H8": {"Vzz_1e21_V_per_m2": 2.64, "asymmetry": 0.07, "isotope": "2H", "quadrupole_coupling_size_MHz": 0.183, "highest_NQR_line_MHz": 0.14}, "H9": {"Vzz_1e21_V_per_m2": 2.68, "asymmetry": 0.06, "isotope": "2H", "quadrupole_coupling_size_MHz": 0.185, "highest_NQR_line_MHz": 0.142}, "H10": {"Vzz_1e21_V_per_m2": 2.68, "asymmetry": 0.06, "isotope": "2H", "quadrupole_coupling_size_MHz": 0.185, "highest_NQR_line_MHz": 0.141}, "H11": {"Vzz_1e21_V_per_m2": 2.7, "asymmetry": 0.06, "isotope": "2H", "quadrupole_coupling_size_MHz": 0.187, "highest_NQR_line_MHz": 0.143}, "H12": {"Vzz_1e21_V_per_m2": 2.71, "asymmetry": 0.06, "isotope": "2H", "quadrupole_coupling_size_MHz": 0.187, "highest_NQR_line_MHz": 0.143}, "H13": {"Vzz_1e21_V_per_m2": 2.77, "asymmetry": 0.06, "isotope": "2H", "quadrupole_coupling_size_MHz": 0.191, "highest_NQR_line_MHz": 0.146}, "H14": {"Vzz_1e21_V_per_m2": 2.63, "asymmetry": 0.05, "isotope": "2H", "quadrupole_coupling_size_MHz": 0.182, "highest_NQR_line_MHz": 0.139}, "H15": {"Vzz_1e21_V_per_m2": 2.69, "asymmetry": 0.1, "isotope": "2H", "quadrupole_coupling_size_MHz": 0.186, "highest_NQR_line_MHz": 0.144}, "H16": {"Vzz_1e21_V_per_m2": 2.72, "asymmetry": 0.08, "isotope": "2H", "quadrupole_coupling_size_MHz": 0.188, "highest_NQR_line_MHz": 0.145}, "H17": {"Vzz_1e21_V_per_m2": 2.76, "asymmetry": 0.07, "isotope": "2H", "quadrupole_coupling_size_MHz": 0.191, "highest_NQR_line_MHz": 0.147}, "H18": {"Vzz_1e21_V_per_m2": 2.62, "asymmetry": 0.09, "isotope": "2H", "quadrupole_coupling_size_MHz": 0.181, "highest_NQR_line_MHz": 0.14}, "N1": {"Vzz_1e21_V_per_m2": -8.14, "asymmetry": 0.09, "Vzz_axis": "at 56° to its shortest bond (to C)", "isotope": "14N", "quadrupole_coupling_size_MHz": 4.02, "highest_NQR_line_MHz": 3.11}, "N2": {"Vzz_1e21_V_per_m2": -10.6, "asymmetry": 0.06, "Vzz_axis": "at 87° to its shortest bond (to C)", "isotope": "14N", "quadrupole_coupling_size_MHz": 5.23, "highest_NQR_line_MHz": 4.0}, "N3": {"Vzz_1e21_V_per_m2": -7.91, "asymmetry": 0.14, "Vzz_axis": "at 57° to its shortest bond (to C)", "isotope": "14N", "quadrupole_coupling_size_MHz": 3.91, "highest_NQR_line_MHz": 3.07}, "N4": {"Vzz_1e21_V_per_m2": -10.2, "asymmetry": 0.03, "Vzz_axis": "at 87° to its shortest bond (to C)", "isotope": "14N", "quadrupole_coupling_size_MHz": 5.04, "highest_NQR_line_MHz": 3.82}, "Se1": {"Vzz_1e21_V_per_m2": -59.6, "asymmetry": 0.58}, "Se2": {"Vzz_1e21_V_per_m2": -57.9, "asymmetry": 0.67}}}, "ground_state": {"method": "r²SCAN+rVV10", "program": "dft", "energy_above_hull_meV_per_atom": 187, "magnetic_order": "none"}, "notes_on_the_results": {"notes": ["By Löwdin's projections, N1's p orbital along the axis of Vzz holds 1.59 electrons, and the two across it 1.17 each on average; N2's p orbital along the axis of Vzz holds 1.63 electrons, and the two across it 1.16 each on average; N4's p orbital along the axis of Vzz holds 1.61 electrons, and the two across it 1.16 each on average. These counts move charge from anions to cations, so they compare only between sites with like neighbours, and to about 0.03 electron. In our tests such counts followed large changes of a gradient, but not always those of about 10%.", "Where the asymmetry is near 1, Vzz's sign and axis say little.", "The remaining notes are on the crystal's structure and ground state.", "The crystal's relaxation moved far from the starting structure.", "Its volume ends 6% smaller than in the measured structure from which it began. The calculation leaves out thermal and zero-point expansion."]}, "run_times": {"this_property": ["r²SCAN+rVV10 single point with electric field gradients (76 atoms, 72 k-points): 57 s on 16 vCPUs (Intel Xeon).", "r²SCAN+rVV10 single point (76 atoms, 72 k-points): 80 s on 16 vCPUs (Intel Xeon).", "Together these used 37 vCPU-minutes."]}}